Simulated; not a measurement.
{"formula": "TlYGeBr6", "space_group": "P312", "property": "effective masses", "method": {"name": "r²SCAN+rVV10 without spin–orbit coupling or phonons, as the bare bands' conductivity masses, averaged over each edge's carriers at 300 K", "program": "The DFT code and BoltzTraP2 26.3.1", "known_error": "Without spin–orbit coupling, masses in compounds of Tl, Pb, Bi, Po or At can be far off, and in our tests on two lead chalcogenides were about four times the measured ones or more."}, "notes": ["A carrier's mass is the harmonic mean over directions.", "The distance to the next band is the least at one k-point, among the states within 0.1 eV of the edge.", "Spin–orbit coupling on its heavy atoms can change the masses markedly.", "Coordinates of k are in the reciprocal axes of the conventional cell.", "The remaining notes are on the crystal's structure and ground state.", "The gap of a halide in r²SCAN+rVV10 is typically 25 to 35% too narrow, by our tests.", "With spin–orbit coupling a gap in r²SCAN+rVV10 is usually too narrow, so it needn't be nearer the real one than the gap without."], "structure": {"cell": {"a": 7.232, "c": 6.89}, "sites": [["Tl", "1a", 0, 0, 0], ["Y", "1d", "1/3", "2/3", 0.5], ["Ge", "1f", "2/3", "1/3", 0.5], ["Br", "6l", -0.0001, 0.3721, 0.2658]], "relaxed_in": "r²SCAN+rVV10", "starting_structure": "a calculated one from the Alexandria database"}, "values": {"electron_mass_mₑ": 1.2, "electron_masses_by_direction_mₑ": {"in the ab plane": 1.5, "along c": 0.95}, "electron_density_of_states_mass_mₑ": 4.3, "effective_density_of_conduction_states_at_300_K_per_cm3": 2.2e+20, "conduction_bottom_at": "near k = (0.5, −0.25, 0.18)", "distance_to_the_next_conduction_band_eV": 0.08, "hole_mass_mₑ": 1.6, "hole_masses_by_direction_mₑ": {"in the ab plane": 1.4, "along c": 2.1}, "hole_density_of_states_mass_mₑ": 1.6, "effective_density_of_valence_states_at_300_K_per_cm3": 5e+19, "valence_top_at": "Γ", "distance_to_the_next_valence_band_eV": 1.01}, "ground_state": {"method": "r²SCAN+rVV10", "program": "dft", "energy_above_hull_meV_per_atom": 29, "magnetic_order": "none"}, "run_times": {"this_property": ["r²SCAN+rVV10 single point with band energies, 2 runs (9 atoms, 4×4×4 k-mesh): 6 s (bands at 1 k-point) and 10 s (bands at 34 k-points) on 4 vCPUs (AMD EPYC).", "r²SCAN+rVV10 single point with band energies, 5 runs (9 atoms, 4×4×4 k-mesh): from 5 s (bands at 55 k-points) to 14 s (bands at 259 k-points) on 16 vCPUs (AMD EPYC), summing to 50 s.", "BoltzTraP2, band interpolation and Boltzmann transport (9 atoms, 5 bands, 503 irreducible k-points): 16 s on 4 vCPUs (Intel Xeon).", "Together these used 15 vCPU-minutes."]}}